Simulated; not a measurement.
{"formula": "TeO2", "space_group": "P4_12_12", "property": "relaxed structure and ground state", "method": {"name": "PBEsol", "program": "dft", "in_general": "The crystal is relaxed with density functional theory in a plane-wave PAW code, using PBEsol, a GGA functional, with spin. DFT starts from a learned potential's guess (PET-MAD or PET-OMat) where that lies near the starting structure, and from the starting structure too where the guess goes far. A few collinear magnetic orders are tried wherever a moment survives, and the relaxation keeps the starting symmetry unless such an order lowers it. All this is at 0 K, for perfectly ordered crystals, without zero-point energy, spin–orbit coupling, a Hubbard U or long-range dispersion forces."}, "values": {"volume_Å3_per_atom": 14.57, "density_g_per_cm3": 6.07, "formation_energy_eV_per_atom": -1.06, "band_gap_eV": 2.86, "least_direct_gap_eV": 2.96, "magnetic_order": "none"}, "structure": {"cell": {"a": 4.837, "c": 7.47}, "sites": [["Te", "4a", 0.0206, 0.0206, 0], ["O", "8b", 0.1416, 0.2504, 0.1929]], "relaxed_in": "PBEsol", "starting_structure": "a measured one from the Crystallography Open Database", "before_relaxation": {"space_group": "P4_12_12", "cell": {"a": 4.808, "c": 7.612}, "sites": [["Te", "4a", 0.0268, 0.0268, 0], ["O", "8b", 0.1386, 0.2576, 0.1862]]}}, "measured": ["Measured at an unlisted temperature: a = 4.808 Å and c = 7.612 Å (Journal of Physics C 21, 4611, 1988; COD 1530871). The relaxed volume is 0.7% smaller. In the measured cell, the relaxed fractional coordinates put every atom within 0.07 Å of its measured place."], "notes_on_the_results": {"notes": ["Relaxed TeO₂: space group P4_12_12, 12 atoms in the primitive cell, 14.57 Å³ per atom, 6.07 g/cm³", "Neighbours: Te has 4 O (2 at 1.91 and 2 at 2.14 Å). O has 2 Te at 1.91 and 2.14 Å (138° apart).", "Formation energy: −1.060 eV per atom, from trigonal Te (space group P3_121) and O₂ molecules.", "Magnetism: no moments survive from a start with parallel spins.", "Band gap (PBEsol): 2.86 eV, indirect, from a point near k = (0.34, 0.01, 0.22) to a point near k = (0.26, 0.26, 0). The least direct gap is 2.96 eV, at a point near k = (0.25, 0.25, 0). Here k is in the reciprocal axes of the conventional cell."]}, "run_times": {"this_calculation": ["PBEsol single point, 2 runs (12 atoms): 6 s (75 k-points, spin-polarised) and 6 s (216 k-points) on 4 vCPUs (AMD EPYC).", "PBEsol relaxation (12 atoms, 75 k-points, 8 steps): 7 s on 4 vCPUs (AMD EPYC).", "PBEsol single point with band energies, 3 runs (12 atoms, 75 k-points): from 6 s (bands at 26 k-points) to 8 s (bands at 38 k-points) on 4 vCPUs (AMD EPYC), summing to 22 s.", "Together these used 2.7 vCPU-minutes."]}}